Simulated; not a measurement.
{"formula": "WPt", "space_group": "Pmma", "property": "electric field gradients and quadrupole couplings", "method": {"name": "r²SCAN", "program": "dft", "known_error": "These runs use's own PAW data, which differ from the ground state's."}, "notes": ["The gradients are for atoms at rest. Vzz is the tensor's principal value of largest size.", "Spin–orbit coupling is left out, which can move the gradients at and beside W and Pt. In our tests it moved some heavy elements' by next to nothing, and Bi's in Bi₂Se₃ by over half.", "We haven't compared a gradient at W and Pt with measurement, so the known error doesn't cover it."], "caution": "Some of these results are doubtful; see the notes after them.", "structure": {"cell": {"a": 4.485, "b": 2.74, "c": 4.963}, "sites": [["W", "2e", 0.25, 0, 0.1626], ["Pt", "2f", 0.25, 0.5, 0.6626]], "relaxed_in": "r²SCAN", "starting_structure": "a calculated one from the Alexandria database"}, "values": {"sites": {"W": {"Vzz_1e21_V_per_m2": -13.8, "asymmetry": 0.02}, "Pt": {"Vzz_1e21_V_per_m2": 11.1, "asymmetry": 0.06, "Vzz_axis": "along b (towards a neighbouring Pt)"}}}, "ground_state": {"method": "r²SCAN", "program": "dft", "energy_above_hull_meV_per_atom": 18, "magnetic_order": "none"}, "notes_on_the_results": {"notes": ["By Löwdin's projections in the DFT code, Pt's d orbitals hold 8.79 electrons, and dxy + dx²−y² − (dxz + dyz)/2 − dz² is −0.02, with z along the axis of Vzz. These counts move charge from anions to cations, so they compare only between sites with like neighbours, and to about 0.03 electron. A positive imbalance makes Vzz more positive, but uneven p orbitals, which aren't counted, often outweigh it.", "The gradient at Pt is what is left of large parts that cancel.", "At W, a coarser mesh of k-points may change the gradient by up to a quarter, or by 0.04 × 10²¹ V/m² where it is small."]}, "run_times": {"this_property": ["r²SCAN single point with electric field gradients (4 atoms, 15,776 k-points): 90 s on 4 vCPUs (Intel Xeon).", "r²SCAN single point with electric field gradients on a coarser k-mesh as a check (4 atoms, 6,240 k-points): 90 s on 4 vCPUs (Intel Xeon).", "r²SCAN single point (4 atoms, 3,520 k-points): 30 s on 4 vCPUs (AMD EPYC).", "Together these used 14 vCPU-minutes."]}}